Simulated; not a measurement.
{"formula": "Co2B", "space_group": "I4/mcm", "property": "relaxed structure and ground state", "method": {"name": "r²SCAN-L", "program": "VASP 6.6.1", "in_general": "The crystal is relaxed with density functional theory in VASP, a plane-wave PAW code, using r²SCAN-L, a meta-GGA functional that takes the density's Laplacian in place of the orbitals' kinetic energy, with spin. DFT starts from a learned potential's guess (PET-MAD or PET-OMat) where that lies near the starting structure, and from the starting structure too where the guess goes far. A few collinear magnetic orders are tried wherever a moment survives, and the relaxation keeps the starting symmetry unless such an order lowers it. All this is at 0 K, for perfectly ordered crystals, without zero-point energy, spin–orbit coupling, a Hubbard U or long-range dispersion forces. VASP gives the energies, forces and stresses, and our own optimiser moves the atoms and the cell, with the stress corrected for the finite cutoff. With moments it converges badly in VASP at these settings. In our tests on 16 small magnets a tenth of its runs failed, and only four crystals had a result after four or more hours on 16 CPUs. Four elements that it doesn't take here converged in it to energies that seem too low by over 0.1 eV per atom, and a compound could do the same.", "caveats": ["In our tests this functional took one or more elements, which it isn't run on, to energies that seem too low by over 0.1 eV per atom. A compound could do the same."]}, "values": {"volume_Å3_per_atom": 8.7, "density_g_per_cm3": 8.18, "formation_energy_eV_per_atom": -0.198, "band_gap_eV": 0.0, "magnetic_order": "ferromagnetic", "net_spin_moment_μB_per_formula_unit": 2.43, "largest_atomic_spin_moment_μB": 1.28}, "structure": {"cell": {"a": 4.939, "c": 4.282}, "sites": [["Co", "8h", 0.1693, 0.6693, 0], ["B", "4a", 0, 0, 0.25]], "relaxed_in": "r²SCAN-L", "starting_structure": "a measured one from the Crystallography Open Database", "before_relaxation": {"space_group": "I4/mcm", "cell": {"a": 5.016, "c": 4.22}, "sites": [["Co", "8h", 0.1663, 0.6663, 0], ["B", "4a", 0, 0, 0.25]]}}, "measured": ["Measured at an unlisted temperature: a = 5.016 Å and c = 4.220 Å (Anisotropy in single-crystal refractory compounds, Proceedings of an international symposium 1, 3, 1968; COD 1511063). The relaxed volume is 1.6% smaller. In the measured cell, the relaxed fractional coordinates put every atom within 0.03 Å of its measured place."], "notes_on_the_results": {"notes": ["Relaxed Co₂B: space group I4/mcm, 6 atoms in the primitive cell, 8.70 Å³ per atom, 8.18 g/cm³", "Neighbours: Co has 4 B at 2.12 Å and 11 Co at 2.36 to 2.72 Å. B has 8 Co at 2.12 Å and 2 B at 2.14 Å.", "Formation energy: −0.198 eV per atom, from ferromagnetic fcc Co (space group Fm-3m, not its usual form) and α-rhombohedral B (space group R-3m).", "Magnetism: ferromagnetic, with a net moment of 2.43 μB per formula unit (μ₀M = 1.082 T). The moments within atomic spheres, whose radii are about 0.4 of each atom's shortest bond and so grow with it, are Co 1.28, B −0.04 μB.", "This is the lowest state found from ten collinear starts. On the structure relaxed from parallel spins, rougher runs with fewer k-points give the states these energies in meV per Co, by the share of Co–Co pairs that are opposed: parallel, 0; none at 2.37 Å, half at 2.42 Å and half at 2.60 Å (0.5 to 1.3 μB on Co), +54; none at 2.37 Å, half at 2.42 Å and half at 2.60 Å, +55; none at 2.37 Å, half at 2.42 Å and none at 2.60 Å, +64; all at 2.37 Å, none at 2.42 Å and half at 2.60 Å (1.0 μB on Co), +96. With each relaxed and with the full k-points, the best other state lies 35 meV per Co higher. The list leaves out further states, from +84 up.", "Band gap (r²SCAN-L): none, so it is a metal. The density of states at the Fermi level, averaged over about 0.1 eV, is 0.61 per eV per atom. Its spin polarisation is 35%, in favour of the minority spin."]}, "run_times": {"this_calculation": ["VASP, r²SCAN-L single point, 7 runs (light settings): from 76 s (6 atoms, 8×8×8 k-mesh) to 8.2 min (12 atoms, 256 k-points, spin-polarised) on 4 vCPUs, summing to 29 min.", "VASP, r²SCAN-L single point, 7 runs (spin-polarised): from 4.6 min to 71 min (both of those: 12 atoms, 256 k-points, light settings) on 16 vCPUs (AMD EPYC), summing to 4.3 h.", "The learned potential PET-OMat, finite-difference Hessian to precondition DFT's relaxation, 6 runs: from 7 s (6 atoms) to 14 s (12 atoms) on 4 vCPUs, summing to 68 s.", "VASP, r²SCAN-L relaxation, 4 runs (spin-polarised): from 20 min (6 atoms, 864 k-points, 3 steps) to 2.2 h (12 atoms, 180 k-points, 5 steps) on 16 vCPUs (AMD EPYC), summing to 3.8 h.", "VASP, r²SCAN-L relaxation, 2 runs (12 atoms, spin-polarised): 4.6 h (500 k-points, 13 steps) and 5.2 h (432 k-points, 15 steps) on 32 vCPUs (AMD EPYC).", "VASP, r²SCAN-L single point, with its SCF unconverged (6 atoms, 864 k-points, spin-polarised): 48 min on 16 vCPUs (AMD EPYC).", "VASP, check of an input that wasn't run, unfinished, 2 runs: 1 to 3 s each on 16 vCPUs.", "VASP, r²SCAN-L relaxation, with its SCF unconverged (12 atoms, 180 k-points, spin-polarised): 3.7 h on 16 vCPUs (AMD EPYC).", "VASP, r²SCAN-L single point with band energies (6 atoms, 864 k-points, bands at 216 k-points, spin-polarised): 8.1 min on 16 vCPUs (AMD EPYC).", "Together these used 520 vCPU-hours."]}}